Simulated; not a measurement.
{"material": "amorphous Sn₅₂Zn₃₅W₁₃ oxide", "nominal_atomic_percent": {"O": 64.03, "Sn": 18.71, "W": 4.68, "Zn": 12.59}, "how_its_cells_were_made": "The learned potential PET-MAD-S 1.6 cooled 6 melts of about 102 atoms (starting temperature 3100 to 3700 K) at 69 to 81 K/ps, with its pressure corrected to DFT's, to 45% of their starting temperature, and then to 300 K in a few ps. VASP, in r²SCAN+rVV10 without spin, then relaxed each glass's atoms and volume at 0 K. Springs kept the hot anions from pairing. So fast a quench leaves more disorder than a real glass has, and the composition may really crystallise or unmix.", "cell": "Number 6 of 6. One cell's values scatter about the glass's.", "atoms_in_the_cell": {"O": 66, "Sn": 19, "W": 5, "Zn": 13}, "structure": {"method": "A learned potential's quench, last relaxed in r²SCAN+rVV10 by our DFT code.", "cubic_cell_side_angstrom": 10.851, "positions_angstrom": {"O": [[5.74, 8.64, 8.5], [5.15, 3.5, 9.71], [10.15, 0.63, 0.94], [3.55, 6.1, 8.91], [3.96, 9.92, 0.18], [7.01, 8.41, 0.52], [6.27, 5.67, 0.9], [4.59, 2.57, 4.42], [7.34, 9.07, 4.08], [4.97, 9.93, 5.47], [6.2, 5.98, 9.07], [6.07, 3.86, 7.0], [7.76, 2.88, 9.44], [6.96, 6.59, 3.55], [0.09, 6.44, 8.08], [9.17, 10.66, 3.13], [1.8, 2.21, 0.54], [9.84, 0.26, 6.07], [0.94, 5.31, 5.84], [1.95, 8.21, 9.89], [8.64, 5.66, 9.55], [8.79, 8.65, 8.92], [7.58, 0.48, 0.7], [2.2, 8.89, 4.44], [10.74, 2.75, 5.54], [4.6, 5.14, 5.28], [2.75, 7.12, 6.68], [4.69, 8.11, 3.29], [5.09, 4.43, 2.69], [3.8, 0.14, 3.15], [1.85, 9.89, 1.47], [1.45, 4.23, 9.1], [7.96, 5.93, 6.94], [0.9, 1.72, 7.55], [5.85, 7.39, 6.04], [4.3, 7.43, 0.47], [10.15, 8.62, 0.51], [9.6, 3.88, 7.66], [7.46, 10.1, 6.67], [3.06, 3.74, 6.94], [0.43, 9.47, 7.84], [8.12, 2.11, 6.38], [1.47, 0.11, 9.87], [7.26, 4.08, 4.43], [2.09, 3.33, 4.09], [3.34, 4.73, 0.77], [7.26, 2.97, 1.52], [9.66, 5.55, 4.4], [0.63, 4.9, 2.21], [0.93, 0.33, 3.51], [5.96, 0.37, 9.38], [10.45, 3.38, 10.72], [2.49, 0.59, 5.85], [8.77, 5.95, 1.65], [9.48, 7.97, 5.87], [6.98, 1.24, 3.82], [4.83, 1.66, 0.93], [1.77, 7.34, 1.66], [2.77, 5.85, 3.55], [0.4, 5.99, 10.73], [3.36, 1.47, 8.85], [10.41, 8.09, 3.1], [5.34, 1.43, 6.79], [3.6, 9.8, 7.84], [9.65, 1.18, 8.68], [9.58, 2.98, 2.96]], "Sn": [[9.37, 9.49, 7.18], [7.4, 4.49, 8.4], [0.11, 1.52, 10.24], [1.94, 10.85, 7.88], [5.59, 10.43, 7.53], [2.14, 5.47, 7.6], [10.63, 6.71, 1.65], [3.22, 0.92, 10.81], [4.72, 5.47, 10.41], [10.76, 9.9, 2.13], [0.1, 4.02, 3.93], [7.25, 4.77, 2.51], [10.38, 4.84, 9.3], [6.4, 2.53, 5.34], [1.52, 4.25, 0.46], [8.56, 1.49, 2.22], [6.49, 1.96, 10.62], [9.93, 6.05, 6.33], [4.49, 2.86, 7.95]], "W": [[2.45, 10.61, 4.22], [9.82, 1.96, 6.97], [3.8, 4.42, 3.91], [2.72, 8.41, 0.59], [5.74, 8.54, 4.67]], "Zn": [[8.47, 9.65, 0.03], [1.91, 2.54, 5.92], [6.57, 5.63, 5.44], [8.72, 7.51, 3.93], [2.2, 7.01, 4.9], [7.22, 7.45, 8.15], [5.86, 7.43, 1.86], [5.17, 1.5, 2.84], [5.73, 9.45, 10.35], [3.98, 7.82, 7.99], [0.0, 8.15, 9.4], [8.14, 10.76, 4.81], [7.77, 6.66, 0.05]]}}, "density": {"method": "The volume that VASP's r²SCAN+rVV10 gave after the learned potential's quench.", "known_error": "It was 4% from the measured density (root mean square) in 45 oxide glasses and dense films.", "g_per_cm3": 6.6}, "thermal_conductivity": {"method": "Calculated by the harmonic theory of Allen and Feldman, in r²SCAN+rVV10 without spin, by our plane-wave PAW DFT code. That relaxed the cell's atoms again at its volume, to 0.003 eV/Å, and found its force constants by perturbation theory, at 500 eV and Γ. They were interpolated to 4×4×4 wavevectors, with the long-ranged forces of the Born charges. A mode's diffusivity sums its couplings to the others by the heat flux, and we gave that sum's delta function a Gaussian's standard deviation of 1 meV, which is four spacings of the lower half of the modes. The modes have Bose–Einstein statistics, and the structure is frozen at every temperature. Anharmonicity, the long free paths of sound waves, any electrons' heat and a film's interfaces are left out.", "known_error": "It usually reads low, and it failed its check on films. For about 55 bulk oxide glasses at room temperature, it gave a median 0.8 of the measured value, and 0.65 to 1.1 for eight in ten. About a quarter of those were measured as diffusivities, which we multiplied by our own heat capacities. For 19 oxide and nitride films the median was 0.8 too, but that range was 0.5 to 1.6, and it predicted the changes between one laboratory's films no better than assuming none. In–Zn and In–Ga–Zn oxides read 0.45 to 0.75, and no oxide of Hf or Zr could be checked. Other temperatures are nearly unchecked, and the cold values can be much lower still, as Si₃N₄'s was at 100 K.", "at_300_k_w_per_m_k": 0.772, "along_x_y_and_z_at_300_k_w_per_m_k": [0.796, 0.811, 0.709], "by_temperature_w_per_m_k": {"100 K": 0.444, "150 K": 0.58, "200 K": 0.67, "250 K": 0.73, "300 K": 0.772, "400 K": 0.823, "500 K": 0.851, "600 K": 0.867}}, "dielectric_response": {"method": "Perturbation theory in r²SCAN+rVV10 by our DFT code, on a shifted 2×2×2 mesh, with the ions' part from the harmonic modes at Γ. One soft mode can dominate that part in a cell.", "known_error": "These weren't themselves checked against measurements. In 356 oxide cells both constants were a median 2% above those of a method in VASP, whose static constant erred by about 25% against measured oxides. That one was 1.6 to 1.8 times too high for five of nine films with much La or Zr, and only 0.4 to 0.6 of the four highest measured constants, those of Nb₂O₅, SrTa₂O₆, LaLuO₃ and a bismuth borate.", "electronic_dielectric_constant": 4.26, "static_dielectric_constant": 17.6, "mean_born_charges_e": {"O": -2.05, "Sn": 4.18, "W": 5.2, "Zn": 2.32}}, "run_times": ["r²SCAN+rVV10 relaxation, perturbation theory with a field and Allen–Feldman sums in our DFT code (103 atoms): 861 s on 16 vCPUs (AMD EPYC)."]}